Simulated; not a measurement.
{"material": "amorphous Ga₂Ge₂O₇ on monolayer WSe₂", "family": "amorphous insulators on monolayer channels", "design": {"channel": "WSe2", "host": "Ga", "guest": "Ge", "share": 0.5, "nitrogen": 0}, "what": "one periodic stack of amorphous Ga₂Ge₂O₇ and monolayer WSe₂, with two interfaces", "formula": "Ga26W12Ge26H8O95Se24", "method": "A stack is periodic, with one perfect trigonal prismatic sheet of 12 formula units between the two faces of a film of the insulator. The film was melted and quenched alone by the learned potential PET-MAD, with every mass set to 25 u, and four hydrogens on each face, which extra anions balance (two H₂O in an oxide). Restraints kept it within 21 Å, the anions apart, and each hydrogen on an anion near its face. That potential, with D3's dispersion, laid the sheet on the film and set the stack's height. Then r²SCAN+rVV10 relaxed its atoms for up to about eight steps at Γ, and r²SCAN at one other k-point lined up the sheet and the film's middle by the potentials at their atoms. The insulator's edges are medians over 6 cells of the glass alone, which PET-MAD quenched and r²SCAN relaxed. They are from PBE0 with 1/ε∞ of exact exchange, in one snapshot of PET-MAD's zero-point and 300 K vibrations. The sheet is cut from the 2H crystal, as r²SCAN+rVV10 relaxes that. Its edges are the free sheet's in HSE06, each moved as spin–orbit coupling moves r²SCAN's. The code is our DFT code, but for the crystal, the spin–orbit shifts and the glass's ε∞, which are VASP's.", "check_against_measurements": {"summary": "This method failed its check, against 20 barriers for holes by photoemission on MoS₂ and WS₂ of one or more layers. A change of insulator was 1.31 eV off (root mean square), where 0.5 was allowed and predicting no change gives 1.28. The values were 1.0 eV off, and the worst, one each of TiO₂ and ZnO, 2.5 eV. Three changes of channel on silica were 0.95 eV off, against 0.57. Six conduction edges by internal photoemission were from 0.4 eV too low to 1.4 eV too high. These figures are from before hydrogen was tethered to the anions in the melt. The channel's gap, which the barrier for electrons subtracts, is unchecked, as are the density, the permittivity and the bonds.", "properties": {}}, "caveats": ["The barriers rest on the dipoles of the film's faces, which the potential and the assumed amount of hydrogen set, and the standard errors leave that out. The potential feels no long-range field, and nothing keeps a film unpolarised. So a stack's barriers are for the film's middle, between faces whose own can differ by 2 eV. An insulator that is grown on a sheet may meet it quite differently, and its screening of the sheet's gap isn't included.", "A stack has a gap if r²SCAN gives it over 0.3 eV at its one k-point. The others are averaged in, and the mean is unsound if they are the majority.", "By our own rule, a cell is partly crystallised if its cations' strongest Bragg peak is over half a perfect crystal's. Glassy ones have 0.15 to 0.4 of it, and some lie between.", "The hybrid's gaps of these glasses can miss those of real films by about 2 eV either way. Silica's is 9.9 eV against a measured 8.9 (Afanas'ev and Stesmans, 2000).", "The quick quench leaves defects in some films, such as molecules of water, or silicon with under four anions."], "this_stack": {"electron_barrier_ev": -0.608, "hole_barrier_ev": 4.545, "r2scan_gap_at_one_k_point_ev": 0.95}, "mean_of_all_stacks": {"electron_barrier_ev": -0.627, "hole_barrier_ev": 4.566, "percent_with_a_gap": 93.75}, "partly_crystallised": false, "strongest_bragg_peak_of_the_cations": 0.189, "closest_pair_across_without_hydrogen": {"atoms": "Se–O", "angstrom": 3.07}, "hydrogens_on_no_anion": 0, "oxygens_with_two_or_more_hydrogens": 0, "quench_ps": 15.0, "structure_from_learned_potential": {"lattice_angstrom": [[11.424, 0.0, 0.0], [-5.712, 9.894, 0.0], [0.0, 0.0, 26.418]], "sites_fractional": [["W", 0.1971, 0.6527, 0.0532], ["Se", 0.8644, 0.3203, 0.9911], ["Se", 0.8642, 0.3205, 0.117], ["W", 0.3633, 0.9857, 0.0531], ["Se", 0.0301, 0.6531, 0.9907], ["Se", 0.0313, 0.654, 0.1164], ["W", 0.197, 0.152, 0.0538], ["Se", 0.8631, 0.8196, 0.991], ["Se", 0.864, 0.8195, 0.1172], ["W", 0.3644, 0.4851, 0.0536], ["Se", 0.0306, 0.1528, 0.9909], ["Se", 0.0312, 0.1533, 0.117], ["W", 0.5316, 0.8191, 0.0529], ["Se", 0.1976, 0.4854, 0.9907], ["Se", 0.1982, 0.4865, 0.116], ["W", 0.53, 0.3195, 0.0544], ["Se", 0.1967, 0.9858, 0.9902], ["Se", 0.1974, 0.9857, 0.1165], ["W", 0.6969, 0.6528, 0.0541], ["Se", 0.3643, 0.3182, 0.9912], ["Se", 0.3628, 0.3188, 0.1171], ["W", 0.8647, 0.9862, 0.0542], ["Se", 0.5303, 0.6511, 0.9906], ["Se", 0.53, 0.6532, 0.1168], ["W", 0.698, 0.1539, 0.0539], ["Se", 0.3642, 0.8189, 0.9901], ["Se", 0.3652, 0.8188, 0.1148], ["W", 0.8639, 0.4868, 0.0539], ["Se", 0.5311, 0.1542, 0.9912], ["Se", 0.5294, 0.1515, 0.1165], ["W", 0.0302, 0.82, 0.0537], ["Se", 0.6968, 0.4861, 0.9911], ["Se", 0.6971, 0.4865, 0.1172], ["W", 0.0306, 0.3196, 0.0539], ["Se", 0.6994, 0.9879, 0.9912], ["Se", 0.6972, 0.9862, 0.1163], ["O", 0.2148, 0.3584, 0.5005], ["O", 0.3419, 0.5839, 0.4106], ["Ga", 0.775, 0.5462, 0.8477], ["O", 0.8598, 0.6935, 0.3305], ["O", 0.7378, 0.1378, 0.6475], ["O", 0.4086, 0.8445, 0.4698], ["O", 0.9114, 0.3438, 0.7971], ["O", 0.5088, 0.8658, 0.805], ["Ge", 0.2134, 0.694, 0.2427], ["O", 0.1225, 0.0925, 0.427], ["O", 0.1261, 0.4783, 0.8629], ["Ga", 0.708, 0.1938, 0.2795], ["Ga", 0.073, 0.2016, 0.4655], ["O", 0.1436, 0.3313, 0.4127], ["O", 0.9734, 0.9387, 0.2597], ["Ge", 0.6997, 0.7376, 0.8466], ["O", 0.6903, 0.0138, 0.2955], ["Ge", 0.1168, 0.9239, 0.6003], ["O", 0.6929, 0.8493, 0.4834], ["O", 0.4634, 0.1328, 0.5261], ["O", 0.5398, 0.0009, 0.8945], ["O", 0.0748, 0.8501, 0.5374], ["O", 0.8167, 0.5435, 0.4051], ["O", 0.8266, 0.4249, 0.2887], ["Ge", 0.6192, 0.6256, 0.6767], ["Ge", 0.8227, 0.4633, 0.4612], ["Ge", 0.7084, 0.0294, 0.6979], ["O", 0.3258, 0.4053, 0.8853], ["O", 0.4546, 0.5655, 0.4947], ["O", 0.651, 0.6595, 0.412], ["Ga", 0.3119, 0.1641, 0.4174], ["Ge", 0.654, 0.2359, 0.5341], ["O", 0.721, 0.6076, 0.507], ["O", 0.4214, 0.3205, 0.2426], ["O", 0.6532, 0.7149, 0.6219], ["O", 0.0442, 0.5165, 0.6231], ["O", 0.2552, 0.0862, 0.599], ["O", 0.6454, 0.1128, 0.4898], ["O", 0.6454, 0.7364, 0.2831], ["O", 0.26, 0.0687, 0.2498], ["Ga", 0.5981, 0.2997, 0.6664], ["Ga", 0.5642, 0.63, 0.3456], ["Ga", 0.911, 0.1695, 0.7994], ["Ga", 0.3495, 0.4508, 0.549], ["Ga", 0.7364, 0.2878, 0.7667], ["O", 0.2614, 0.011, 0.4677], ["O", 0.7357, 0.8293, 0.7916], ["O", 0.8838, 0.1209, 0.477], ["O", 0.3849, 0.4966, 0.3276], ["O", 0.6493, 0.0211, 0.4057], ["Ga", 0.0608, 0.265, 0.3509], ["O", 0.2898, 0.5167, 0.598], ["O", 0.5613, 0.1604, 0.239], ["O", 0.3954, 0.3468, 0.431], ["O", 0.8154, 0.2826, 0.5604], ["Ge", 0.4019, 0.1165, 0.7542], ["O", 0.3092, 0.9252, 0.7553], ["Ge", 0.4785, 0.1259, 0.3484], ["Ga", 0.8206, 0.8713, 0.6195], ["Ga", 0.8631, 0.8755, 0.7408], ["O", 0.2636, 0.8476, 0.2133], ["O", 0.9711, 0.0637, 0.7609], ["Ge", 0.1397, 0.4373, 0.6307], ["Ge", 0.4237, 0.8572, 0.7505], ["O", 0.1023, 0.5351, 0.2175], ["Ga", 0.4066, 0.998, 0.2414], ["O", 0.0324, 0.0529, 0.5148], ["O", 0.8809, 0.4916, 0.8786], ["O", 0.3471, 0.6896, 0.2781], ["O", 0.6017, 0.4848, 0.3294], ["O", 0.027, 0.2676, 0.6136], ["Ge", 0.8554, 0.1853, 0.5987], ["O", 0.6218, 0.4722, 0.6787], ["Ga", 0.4437, 0.0139, 0.4712], ["Ge", 0.3123, 0.4369, 0.4422], ["Ga", 0.2725, 0.5771, 0.3392], ["O", 0.4546, 0.1152, 0.414], ["Ga", 0.5431, 0.8297, 0.284], ["O", 0.8831, 0.26, 0.2519], ["O", 0.3731, 0.2012, 0.3442], ["O", 0.0719, 0.6562, 0.8053], ["O", 0.5533, 0.1755, 0.7878], ["Ga", 0.8302, 0.8189, 0.296], ["O", 0.0952, 0.2312, 0.8246], ["O", 0.5126, 0.896, 0.2225], ["O", 0.5302, 0.7833, 0.3565], ["O", 0.1044, 0.686, 0.2919], ["O", 0.5315, 0.9333, 0.6995], ["Ge", 0.9979, 0.497, 0.8341], ["O", 0.8358, 0.8934, 0.3609], ["O", 0.9417, 0.8149, 0.455], ["O", 0.2803, 0.1519, 0.7798], ["O", 0.8898, 0.6429, 0.5991], ["O", 0.8883, 0.1696, 0.3756], ["Ga", 0.4189, 0.778, 0.4109], ["O", 0.0392, 0.8909, 0.7616], ["O", 0.775, 0.6974, 0.7137], ["Ga", 0.425, 0.3642, 0.3094], ["O", 0.7868, 0.933, 0.6867], ["O", 0.1663, 0.815, 0.6298], ["O", 0.6304, 0.8116, 0.8853], ["Ga", 0.7703, 0.5016, 0.3354], ["O", 0.8467, 0.8294, 0.5524], ["Ge", 0.6282, 0.6715, 0.4788], ["O", 0.8625, 0.3402, 0.4398], ["O", 0.2947, 0.6946, 0.7345], ["O", 0.1365, 0.1881, 0.3108], ["O", 0.7936, 0.0801, 0.8509], ["Ge", 0.1246, 0.0329, 0.2941], ["O", 0.766, 0.4745, 0.7842], ["O", 0.7667, 0.1329, 0.7513], ["Ge", 0.3177, 0.5523, 0.7292], ["Ge", 0.092, 0.9583, 0.4759], ["O", 0.4379, 0.1695, 0.6923], ["Ga", 0.8425, 0.7423, 0.3966], ["Ge", 0.7759, 0.1621, 0.4378], ["O", 0.3182, 0.4874, 0.7883], ["Ge", 0.8436, 0.964, 0.5159], ["Ga", 0.9929, 0.4521, 0.2733], ["Ga", 0.7502, 0.9933, 0.3585], ["O", 0.3936, 0.9678, 0.3152], ["O", 0.1799, 0.4316, 0.6951], ["Ge", 0.107, 0.0631, 0.794], ["O", 0.1387, 0.9383, 0.3448], ["O", 0.7578, 0.3591, 0.7008], ["Ga", 0.105, 0.7719, 0.7537], ["Ga", 0.7947, 0.5402, 0.7185], ["O", 0.4248, 0.358, 0.5738], ["Ge", 0.6283, 0.9494, 0.8543], ["O", 0.2597, 0.7265, 0.3734], ["Ge", 0.8903, 0.6963, 0.5327], ["O", 0.6209, 0.5609, 0.853], ["O", 0.9421, 0.5897, 0.5011], ["O", 0.0758, 0.992, 0.8559], ["Ge", 0.409, 0.202, 0.5743], ["O", 0.1021, 0.4324, 0.3219], ["O", 0.6733, 0.3683, 0.4964], ["O", 0.9865, 0.6479, 0.7021], ["O", 0.6481, 0.2297, 0.3399], ["Ga", 0.2049, 0.8246, 0.3365], ["O", 0.8585, 0.7417, 0.8636], ["O", 0.8147, 0.0199, 0.5773], ["Ge", 0.0236, 0.653, 0.6349], ["Ge", 0.2146, 0.4007, 0.8394], ["O", 0.5755, 0.2483, 0.6001], ["O", 0.482, 0.6165, 0.7081], ["O", 0.9959, 0.9275, 0.6393], ["H", 0.913, 0.1953, 0.2475], ["H", 0.3162, 0.171, 0.2444], ["H", 0.5999, 0.9657, 0.2109], ["H", 0.4972, 0.3057, 0.2369], ["H", 0.9467, 0.8257, 0.86], ["H", 0.0838, 0.0577, 0.8808], ["H", 0.5377, 0.0764, 0.879], ["H", 0.4185, 0.4536, 0.8729]]}, "structure_after_r2scan": {"lattice_angstrom": [[11.424, 0.0, 0.0], [-5.712, 9.894, 0.0], [0.0, 0.0, 26.418]], "sites_fractional": [["W", 0.2273, 0.6512, 0.051], ["Se", 0.8952, 0.3192, 0.9879], ["Se", 0.8955, 0.3199, 0.1146], ["W", 0.3945, 0.9848, 0.0507], ["Se", 0.0613, 0.6522, 0.9876], ["Se", 0.0614, 0.6536, 0.1141], ["W", 0.2287, 0.1524, 0.0509], ["Se", 0.8942, 0.8194, 0.9882], ["Se", 0.8955, 0.8196, 0.1146], ["W", 0.3947, 0.4849, 0.0514], ["Se", 0.0618, 0.1525, 0.9878], ["Se", 0.0623, 0.1526, 0.1145], ["W", 0.5617, 0.8182, 0.0508], ["Se", 0.2283, 0.4851, 0.9881], ["Se", 0.2283, 0.4853, 0.1146], ["W", 0.5613, 0.3195, 0.0519], ["Se", 0.2285, 0.9858, 0.9874], ["Se", 0.2284, 0.9859, 0.1139], ["W", 0.7279, 0.6526, 0.0516], ["Se", 0.3962, 0.3192, 0.9883], ["Se", 0.3939, 0.3183, 0.1149], ["W", 0.8952, 0.9862, 0.0514], ["Se", 0.561, 0.6507, 0.9882], ["Se", 0.561, 0.6521, 0.1148], ["W", 0.7286, 0.1532, 0.0514], ["Se", 0.394, 0.817, 0.9878], ["Se", 0.3947, 0.8174, 0.1133], ["W", 0.8952, 0.486, 0.0511], ["Se", 0.562, 0.1545, 0.9884], ["Se", 0.5603, 0.1511, 0.1146], ["W", 0.0617, 0.8195, 0.0508], ["Se", 0.7277, 0.486, 0.9883], ["Se", 0.7289, 0.4863, 0.1148], ["W", 0.0616, 0.3191, 0.0513], ["Se", 0.7286, 0.9867, 0.9884], ["Se", 0.728, 0.9856, 0.1145], ["O", 0.2071, 0.3582, 0.5009], ["O", 0.3322, 0.5844, 0.4119], ["Ga", 0.7665, 0.5422, 0.8499], ["O", 0.8534, 0.6943, 0.3317], ["O", 0.7279, 0.1372, 0.6478], ["O", 0.3996, 0.8452, 0.4704], ["O", 0.9048, 0.342, 0.7973], ["O", 0.5015, 0.858, 0.8033], ["Ge", 0.2108, 0.6974, 0.2412], ["O", 0.1152, 0.0918, 0.4278], ["O", 0.1209, 0.4753, 0.863], ["Ga", 0.7051, 0.1977, 0.2815], ["Ga", 0.0653, 0.2016, 0.466], ["O", 0.1347, 0.3305, 0.4133], ["O", 0.9673, 0.944, 0.2624], ["Ge", 0.6908, 0.7339, 0.8465], ["O", 0.6839, 0.0154, 0.2973], ["Ge", 0.1085, 0.9239, 0.6012], ["O", 0.6848, 0.8496, 0.4852], ["O", 0.4559, 0.1347, 0.5264], ["O", 0.5129, 0.9844, 0.891], ["O", 0.0665, 0.8499, 0.5385], ["O", 0.8073, 0.5438, 0.4062], ["O", 0.8224, 0.4269, 0.2901], ["Ge", 0.6116, 0.6237, 0.677], ["Ge", 0.8155, 0.4644, 0.462], ["Ge", 0.6987, 0.028, 0.6981], ["O", 0.3203, 0.3949, 0.8836], ["O", 0.4477, 0.5658, 0.4956], ["O", 0.6431, 0.66, 0.4135], ["Ga", 0.3039, 0.1632, 0.4162], ["Ge", 0.6455, 0.2369, 0.5342], ["O", 0.7126, 0.6083, 0.509], ["O", 0.4101, 0.3248, 0.2428], ["O", 0.6462, 0.7147, 0.6224], ["O", 0.0355, 0.5168, 0.6243], ["O", 0.2475, 0.0856, 0.5996], ["O", 0.6373, 0.1146, 0.4899], ["O", 0.6404, 0.739, 0.2848], ["O", 0.2519, 0.0694, 0.2506], ["Ga", 0.5899, 0.2978, 0.6673], ["Ga", 0.5573, 0.6316, 0.3465], ["Ga", 0.9005, 0.167, 0.8004], ["Ga", 0.3411, 0.4516, 0.5491], ["Ga", 0.7296, 0.287, 0.7673], ["O", 0.2543, 0.0118, 0.4696], ["O", 0.727, 0.8258, 0.7914], ["O", 0.8759, 0.1211, 0.4781], ["O", 0.3777, 0.4986, 0.3291], ["O", 0.6422, 0.0204, 0.4071], ["Ga", 0.0528, 0.2684, 0.3509], ["O", 0.2806, 0.5183, 0.5975], ["O", 0.5555, 0.1661, 0.2434], ["O", 0.3857, 0.3455, 0.4311], ["O", 0.8065, 0.2833, 0.5609], ["Ge", 0.3918, 0.1152, 0.754], ["O", 0.3004, 0.9238, 0.7555], ["Ge", 0.4739, 0.128, 0.3474], ["Ga", 0.8125, 0.8721, 0.6204], ["Ga", 0.8551, 0.874, 0.7415], ["O", 0.2652, 0.8508, 0.2112], ["O", 0.9597, 0.0606, 0.7621], ["Ge", 0.1316, 0.4382, 0.6308], ["Ge", 0.4146, 0.856, 0.7505], ["O", 0.1011, 0.536, 0.2179], ["Ga", 0.4077, 0.9995, 0.2401], ["O", 0.0254, 0.0534, 0.5155], ["O", 0.8753, 0.4887, 0.8788], ["O", 0.3436, 0.694, 0.2784], ["O", 0.5942, 0.486, 0.3305], ["O", 0.0181, 0.2686, 0.6139], ["Ge", 0.8464, 0.1862, 0.5992], ["O", 0.6135, 0.4705, 0.6793], ["Ga", 0.4351, 0.0147, 0.4713], ["Ge", 0.3033, 0.4365, 0.442], ["Ga", 0.2669, 0.5811, 0.3389], ["O", 0.4419, 0.1095, 0.4129], ["Ga", 0.5384, 0.832, 0.2845], ["O", 0.8807, 0.2622, 0.2555], ["O", 0.3696, 0.2044, 0.3442], ["O", 0.0661, 0.6529, 0.8048], ["O", 0.5455, 0.1749, 0.7854], ["Ga", 0.8249, 0.8207, 0.2974], ["O", 0.0868, 0.2284, 0.8242], ["O", 0.5146, 0.9028, 0.223], ["O", 0.5227, 0.7838, 0.3578], ["O", 0.1018, 0.6929, 0.2901], ["O", 0.5219, 0.9348, 0.6993], ["Ge", 0.9927, 0.4949, 0.8347], ["O", 0.8279, 0.8929, 0.3629], ["O", 0.9337, 0.815, 0.4563], ["O", 0.2705, 0.1508, 0.7796], ["O", 0.8817, 0.6435, 0.6003], ["O", 0.8811, 0.1705, 0.3771], ["Ga", 0.4094, 0.7777, 0.4115], ["O", 0.0305, 0.8903, 0.7621], ["O", 0.7673, 0.6964, 0.7138], ["Ga", 0.4171, 0.3666, 0.3096], ["O", 0.7789, 0.9331, 0.687], ["O", 0.1576, 0.8156, 0.6313], ["O", 0.621, 0.808, 0.8843], ["Ga", 0.7628, 0.5024, 0.336], ["O", 0.8399, 0.8311, 0.5535], ["Ge", 0.6208, 0.6721, 0.4799], ["O", 0.8567, 0.3416, 0.4418], ["O", 0.2876, 0.6935, 0.733], ["O", 0.1347, 0.1932, 0.3135], ["O", 0.7787, 0.08, 0.8509], ["Ge", 0.1202, 0.0373, 0.2954], ["O", 0.7583, 0.4726, 0.7853], ["O", 0.7592, 0.1322, 0.751], ["Ge", 0.3104, 0.5513, 0.7293], ["Ge", 0.0847, 0.9585, 0.4766], ["O", 0.4271, 0.1689, 0.6918], ["Ga", 0.8345, 0.7421, 0.3978], ["Ge", 0.7694, 0.1633, 0.4382], ["O", 0.3099, 0.4845, 0.7878], ["Ge", 0.8366, 0.9653, 0.5168], ["Ga", 0.9886, 0.4556, 0.2727], ["Ga", 0.7424, 0.9929, 0.3597], ["O", 0.3892, 0.969, 0.3146], ["O", 0.1736, 0.431, 0.6946], ["Ge", 0.0979, 0.0644, 0.7954], ["O", 0.1361, 0.9427, 0.3461], ["O", 0.7502, 0.3583, 0.7012], ["Ga", 0.0954, 0.7716, 0.7552], ["Ga", 0.786, 0.5385, 0.7199], ["O", 0.4129, 0.3568, 0.5752], ["Ge", 0.6153, 0.9447, 0.8542], ["O", 0.2532, 0.7289, 0.373], ["Ge", 0.8826, 0.6969, 0.5339], ["O", 0.6124, 0.5571, 0.8527], ["O", 0.9341, 0.5903, 0.5023], ["O", 0.0664, 0.9873, 0.856], ["Ge", 0.4009, 0.2025, 0.5748], ["O", 0.0955, 0.4367, 0.3232], ["O", 0.6652, 0.3701, 0.4969], ["O", 0.9773, 0.6474, 0.7031], ["O", 0.6453, 0.2316, 0.3428], ["Ga", 0.2018, 0.829, 0.3351], ["O", 0.8498, 0.738, 0.8625], ["O", 0.8071, 0.021, 0.578], ["Ge", 0.0152, 0.6536, 0.6362], ["Ge", 0.2089, 0.3974, 0.8397], ["O", 0.5676, 0.2511, 0.6004], ["O", 0.4752, 0.6165, 0.7083], ["O", 0.9881, 0.9285, 0.64], ["H", 0.9079, 0.2002, 0.2428], ["H", 0.3066, 0.1706, 0.2439], ["H", 0.6027, 0.967, 0.2099], ["H", 0.4884, 0.3156, 0.235], ["H", 0.9383, 0.8226, 0.861], ["H", 0.0814, 0.0497, 0.8834], ["H", 0.5583, 0.0791, 0.9004], ["H", 0.4141, 0.4473, 0.8722]]}, "definitions": "The barrier for holes is the channel's valence edge less the insulator's, and that for electrons is the insulator's conduction edge less the channel's. By our own rule, the glass's valence edge passes over one filled level for every 20 anions, which in oxides usually puts it 0.2 to 0.7 eV under the highest, and with nitrogen can put it further. Its conduction edge passes over up to as many empty levels that are spread over fewer than ten atoms.", "run_times": ["r²SCAN and HSE06 on the channel in our DFT code, 2 runs (3 to 12 atoms): 24 to 45 s each on 16 vCPUs (AMD EPYC, Intel Xeon).", "melt, quench and vibrations of the glass with PET-MAD, 6 runs (121 atoms): 2,580 to 3,208 s each on 4 vCPUs (AMD EPYC).", "r²SCAN relaxation of the glass in our DFT code, 6 runs (121 atoms): 182 to 1,149 s each on 16 vCPUs (AMD EPYC, Intel Xeon).", "levels of the glass in our DFT code, once with HSE06 and twice with dielectric-dependent PBE0, 6 runs (121 atoms): 630 to 1,525 s each on 16 vCPUs (AMD EPYC, Intel Xeon).", "melt and quench of the film with PET-MAD, 16 runs (155 atoms): 2,557 to 3,363 s each on 4 vCPUs (AMD EPYC).", "relaxation of the sheet on the film with PET-MAD and D3, 16 runs (191 atoms): 334 to 988 s each on 4 vCPUs (AMD EPYC).", "r²SCAN+rVV10 relaxation of the stack in our DFT code, 16 runs (191 atoms): 135 to 217 s each on 16 vCPUs (AMD EPYC, Intel Xeon)."]}